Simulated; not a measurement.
{"formula": "Cs5AsSe4Cl2", "space_group": "Amm2", "property": "relaxed structure and formation energy", "method": {"name": "r²SCAN+rVV10", "program": "dft"}, "notes": ["A learned potential took the relaxation's first steps, and DFT finished it. No distortion of lower symmetry was looked for, except any that an order of spins or orbitals brings, so the crystal may be unstable against one.", "The hull is built from a list of measured and predicted phases of these elements, in the same method. Most of those were relaxed by a learned potential and then loosely by DFT, which in a few left the potential's cell as it was.", "A label such as Cs1 counts that element's sites, in the structure's order.", "The formation energy is relative to bcc Cs, grey As, trigonal Se and Cl₂ molecules.", "Our list of phases has no other structure of this formula, so none was compared.", "The gap in r²SCAN+rVV10 is typically 20 to 30% too narrow, by our tests."], "structure": {"cell": {"a": 10.573, "b": 11.258, "c": 8.307}, "sites": [["Cs", "2a", 0, 0, 0], ["Cs", "8f", 0.2534, 0.1864, 0.4963], ["As", "2b", 0.5, 0, 0.0292], ["Se", "4c", 0.3198, 0, 0.8672], ["Se", "4e", 0.5, 0.1656, 0.1941], ["Cl", "4d", 0, 0.247, 0.2472]], "relaxed_in": "r²SCAN+rVV10", "before_relaxation": {"source": "a calculated one from the Alexandria database", "space_group": "Amm2", "cell": {"a": 10.621, "b": 11.963, "c": 8.57}, "sites": [["Cs", "2a", 0, 0, 0], ["Cs", "8f", 0.2556, 0.1945, 0.4935], ["As", "2b", 0.5, 0, 0.0225], ["Se", "4c", 0.319, 0, 0.862], ["Se", "4e", 0.5, 0.1573, 0.1864], ["Cl", "4d", 0, 0.238, 0.242]]}}, "values": {"formation_energy_eV_per_atom": -1.39, "energy_above_hull_meV_per_atom": 81, "cohesive_energy_eV_per_atom": 3.09, "band_gap_eV": 1.74, "gap_is_direct": true, "least_direct_gap_eV": 1.74, "density_g_per_cm3": 3.78, "volume_Å3_per_atom": 41.2, "magnetic_order": "none", "dimensions_of_bonding": 3, "is_polar": true, "nearest_neighbours_Å": {"As–Se": 2.31, "Cs–Cl": 3.45}, "neighbours": {"Cs1": "4 Cl (2 at 3.46 and 2 at 3.54 Å) and 2 Se at 3.56 Å", "Cs2": "2 Cl at 3.45 and 3.48 Å and 4 Se at 3.50 to 3.79 Å", "As": "4 Se (2 at 2.31 and 2 at 2.33 Å) [AsSe₄ tetrahedron]", "Se1": "1 As at 2.33 Å and 5 Cs (1 at 3.56, 2 at 3.76 and 2 at 3.79 Å)", "Se2": "1 As at 2.31 Å and 4 Cs (2 at 3.50 and 2 at 3.63 Å)", "Cl": "6 Cs at 3.45 to 3.54 Å"}, "lowest_mixture_of_other_formulas": [{"formula": "Cs3AsSe4", "space_group": "Pnma", "share_of_atoms": 0.667, "formation_energy_eV_per_atom": -1.036, "structure_is_from": "the Materials Project"}, {"formula": "CsCl", "space_group": "Pm-3m", "share_of_atoms": 0.333, "formation_energy_eV_per_atom": -2.341, "structure_is_from": "the Materials Project"}], "energy_above_that_mixture_meV_per_atom": 81}, "notes_on_the_results": {"notes": ["No moments survive from a start with parallel spins.", "The band gap is direct, at the zone-boundary point k = (0, 1, 0). Here k is in the reciprocal axes of the conventional cell."], "on_the_method": {"known_error": "On compounds with a large volume per atom in our tests, it missed measured formation enthalpies by 0.06 eV per atom and volumes by 1.7% on average. Its competing phases and elements may have used any of our builds. Put on one zero, their energies agreed within 0.13 meV per atom in nine of ten, but about one magnetic run in fifty ended in another state."}}, "run_times": {"relaxation_and_ground_state": ["The learned potential PET-MAD, first guess at the structure, which DFT may not use (12 atoms): 10 s on 4 vCPUs (AMD EPYC).", "r²SCAN+rVV10 single point (12 atoms, 24 k-points, spin-polarised): 45 s on 4 vCPUs (Intel Xeon).", "r²SCAN+rVV10 relaxation, 2 runs (12 atoms): 12 s (96 k-points, 2 steps) and 14 s (24 k-points, 6 steps) on 16 vCPUs.", "r²SCAN+rVV10 single point with band energies (12 atoms, 24 k-points, bands at 42 k-points): 14 s on 16 vCPUs (Intel Xeon).", "r²SCAN+rVV10 single point with band energies (12 atoms, 24 k-points, bands at 4 k-points): 23 s on 4 vCPUs (Intel Xeon).", "Together these used 16 vCPU-minutes."]}}